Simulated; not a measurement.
{"formula": "CsBeVTe3", "space_group": "P2_1/m", "property": "orbital make-up of the electronic states", "method": {"name": "r²SCAN+rVV10, with Löwdin's projections of the states", "program": "our DFT code", "known_error": "In our tests on 61 crystals, our DFT code and VASP agreed within 0.05 eV on a centre and 1 point on a share nine times in ten, but another choice of orbitals often changes a share by 10 to 60% of itself, and typically moves a centre by 0.1 eV, or by 0.3 for an early metal's d and 0.7 for a metal's p."}, "notes": ["Our DFT code projects the states on free atoms' orbitals, made orthogonal by Löwdin's method, and our own script averages over energy, so counts and shares are approximate.", "A shell's centre is the mean energy of the middle 80% of its filled states, over all its element's atoms, and its marks are the means around their 10% and 90% points. Its count includes its share of the bonds, so a formally empty shell has one too.", "Energies are from the valence-band top, and states are counted down to −17 eV. A shell may have gaps between its marks, so its centre is a mean and needn't be a level. Weight in a distant band can pull a mark far out, and the centre too.", "The shares of the highest filled and the lowest empty state are means over any states that are degenerate with them. Those within 0.3 eV can differ, since a flatter band nearby can outweigh that state.", "The rest of the states lies in shells that aren't named, such as most elements' outer s, or in no orbital, as between the atoms. Most metals' empty p shells aren't projected on, so their neighbours' counts and shares take in part of that weight.", "The empty d shell of Cs isn't projected on, so the other atoms' shares take in part of that weight.", "These states are calculated without spin–orbit coupling, which would split Cs 5p and Te 5p, and could mix or swap the make-up of the band edges.", "The remaining notes are on the crystal's structure and ground state.", "Without a U, the gap in r²SCAN+rVV10 of a compound with moments on an open d shell can be several times too narrow.", "With spin–orbit coupling a gap in r²SCAN+rVV10 is usually too narrow, so it needn't be nearer the real one than the gap without.", "r²SCAN+rVV10 can choose the wrong magnetic order, or give one to a crystal that really has none."], "caution": "The crystal's structure or ground state is in some doubt; see the notes after the results.", "values": {"filled_shells": {"Cs 5p": {"electrons_per_atom": 6.0, "centre_eV": -9.29, "lower_mark_eV": -9.7, "upper_mark_eV": -9.1}, "V 3d": {"electrons_per_atom": 3.8, "centre_eV": -1.44, "lower_mark_eV": -3.5, "upper_mark_eV": -0.5}, "Te 5s": {"electrons_per_atom": 1.7, "centre_eV": -11.1, "lower_mark_eV": -12.0, "upper_mark_eV": -8.0}, "Te 5p": {"electrons_per_atom": 4.6, "centre_eV": -2.59, "lower_mark_eV": -4.6, "upper_mark_eV": -1.0}}, "shares_within_0.3_eV_of_the_valence_band_top_percent": {"Te 5p": 66, "V 3d": 30, "the rest": 4}, "shares_within_0.3_eV_of_the_conduction_band_bottom_percent": {"V 3d": 66, "Te 5p": 29, "Te 5s": 1, "the rest": 4}, "shares_of_the_highest_filled_state_percent": {"Te 5p": 92, "V 3d": 3, "Te 5s": 1, "the rest": 4}, "shares_of_the_lowest_empty_state_percent": {"V 3d": 65, "Te 5p": 24, "Te 5s": 3, "the rest": 8}, "other_spins_edge_below_the_valence_band_top_eV": 0.21, "other_spins_edge_above_the_conduction_band_bottom_eV": 0.98, "top_and_bottom_have_opposite_spins": true}, "structure": {"cell": {"a": 10.024, "b": 4.053, "c": 10.317, "beta": 116.68}, "sites": [["Cs", "2e", 0.2025, 0.25, 0.2416], ["Be", "2e", 0.0788, 0.25, 0.5971], ["V", "2e", 0.6428, 0.25, 0.1219], ["Te", "2e", 0.1509, 0.25, 0.8535], ["Te", "2e", 0.5217, 0.25, 0.835], ["Te", "2e", 0.8007, 0.25, 0.4467]], "relaxed_in": "r²SCAN+rVV10", "starting_structure": "a calculated one from the Alexandria database"}, "ground_state": {"method": "r²SCAN+rVV10", "program": "our DFT code", "energy_above_hull_meV_per_atom": 17, "magnetic_order": "ferromagnetic", "kind_of_order_is_decided_in_this_method": false}, "notes_on_the_results": {"notes": ["The highest energy at which Cs 5p holds most of the states is −8.93 eV, and the next band begins 3.45 eV above that.", "The remaining notes are on the crystal's structure and ground state.", "The magnetic order is undecided, since the lowest states are too close to rank with confidence."]}, "run_times": {"this_property": ["Our DFT code, r²SCAN+rVV10 single point with density of states (12 atoms, 112 k-points, 588-point k-mesh for the density of states, spin-polarised): 4.0 min on 16 vCPUs (Intel Xeon)."]}}